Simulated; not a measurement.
{"formula": "PdS2", "space_group": "Pbca", "property": "core-level shift in X-ray photoemission", "of": {"line": "S 2p", "reference": "2H-TaS₂, in space group 194"}, "method": {"name": "r²SCAN without spin–orbit coupling, with a core electron taken out of one atom in a supercell of 48 atoms, and the valence electrons relaxed (ΔSCF). Our own script subtracts the reference crystal's result", "program": "VASP 6.6.1, with our DFT code and pydefect 0.10.1 for a charged supercell's images", "known_error": "In our tests on 31 lines of mostly covalent crystals with a gap and no oxygen or halogen, it missed the measured shifts by 0.3 eV on average, usually too high, and by about 0.9 in diamond, AlN and ZnS, while in ionic oxides most shifts were about 1 eV too high."}, "notes": ["The hole leaves the supercell charged. The screening part includes a correction of +0.18 eV for its periodic images, with the electrons' permittivity of 6.5 to 15.6 that our DFT code gives in r²SCAN.", "Counted from the valence band's top, as the known error's measurements of such crystals are too, a shift tells as much of that top as of the atom's charge. Counted from the Fermi level, as most spectra are, the line would lie higher by up to that top's real distance from the conduction band. The top is r²SCAN's, whose error differs between kinds of state, so a small shift between two crystals with unlike tops may be the functional's.", "A positive shift is a higher binding energy than the reference's. The initial-state part is from the level's depth in the ground state, and the screening part is positive where the hole is screened less well than in the reference. Satellites, vibrations and surfaces are left out.", "The level's depth is from the crystal's own cell, and the screening part from two runs of the supercell with the same settings, with the hole and without. There the hole's atom is a species of its own, and the others may have softer PAW files.", "The reference was calculated at its measured structure."], "caution": "The crystal's structure or ground state is in some doubt; see the notes after the results.", "structure": {"cell": {"a": 5.479, "b": 5.562, "c": 7.511}, "sites": [["Pd", "4a", 0, 0, 0], ["S", "8c", 0.1049, 0.1104, 0.4175]], "relaxed_in": "r²SCAN+rVV10", "starting_structure": "a measured one from the Crystallography Open Database"}, "values": {"binding_energy_from_the_valence_band_top_eV": 163.12, "binding_energy_shift_eV": 2.31, "initial_state_part_eV": 2.19, "screening_part_eV": 0.11, "counted_from": "the valence band's top", "reference_counted_from": "the Fermi level"}, "ground_state": {"method": "r²SCAN+rVV10", "program": "our DFT code", "energy_above_hull_meV_per_atom": 0, "magnetic_order": "none"}, "notes_on_the_results": {"notes": ["The remaining notes are on the crystal's structure and ground state.", "Learned potentials relaxed some other structures of this formula and put them higher, and DFT didn't calculate them, so one may still be lower.", "In r²SCAN+rVV10, a gap as narrow as this crystal's is often half the real one, or less."]}, "run_times": {"this_property": ["Our DFT code, r²SCAN DFPT permittivity and Born charges with their ground state (12 atoms, 150 k-points, further k-points of its own for the field's response): 28 s on 16 vCPUs (AMD EPYC).", "pydefect, image-charge correction: 2 s on 4 vCPUs (AMD EPYC).", "Its runs, timed or not, include those on its reference."]}}